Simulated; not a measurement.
{"formula": "Ga2GeSe", "space_group": "I-42d", "property": "point defect", "of": {"defect": "Ge vacancy"}, "method": {"name": "HSE06 supercell at one k-point, with the atoms held where r²SCAN left them after a search in PBEsol, and corrected for its size", "program": "VASP 6.6.1, with our DFT code for the band gap and the permittivities, and pydefect 0.10.1 for the correction", "known_error": "Seven anion vacancies' levels were 0.5 eV from measured ones on average."}, "notes": ["Charges from +4 to −2 were calculated, in a supercell of 48 atoms whose images lie 10.7 Å apart. There, at one mean-value k-point, away from Γ, VASP relaxed 19 defect structures with PBEsol, and then, with r²SCAN, the best at each charge that the defect held. A relaxation stops, often at its first step in the second functional, once it is predicted to gain under 4 meV more in the first or 8 meV in the second, and that gain is counted. One that runs out of steps may have up to 50 meV left. The size correction (after Kumagai and Oba) uses a static permittivity of 15.5 to 16.4 by axis."], "caution": "Some of these results are doubtful; see the notes after them.", "values": {"host_band_gap_eV": 1.2, "stable_charges": [2, 0, -2], "further_charges_may_be_stable": true, "transition_levels": [{"charges": "+2/0", "above_valence_band_eV": 0.29, "below_conduction_band_eV": 0.91}, {"charges": "0/-2", "above_valence_band_eV": 0.73, "below_conduction_band_eV": 0.47}]}, "structure": {"cell": {"a": 5.728, "c": 11.579}, "sites": [["Ga", "8d", 0.2283, 0.25, 0.125], ["Ge", "4a", 0, 0, 0], ["Se", "4b", 0, 0, 0.5]], "relaxed_in": "r²SCAN", "starting_structure": "a calculated one from the Alexandria database"}, "ground_state": {"method": "r²SCAN", "program": "our DFT code", "energy_above_hull_meV_per_atom": 0, "magnetic_order": "none"}, "notes_on_the_results": {"notes": ["VASP then ran HSE06 on five of the defect's structures and on the perfect cell, with the atoms held. Those are the states that were stable in r²SCAN or might become so, and the hybrid hasn't tested any other charge. The valence-band top is the perfect cell's highest level, moved by r²SCAN's step from its k-point to the true top, and the gap of 1.2 eV is HSE06's by our DFT code.", "As the Fermi level rises through the gap, the defect's charge goes from +2 to 0, then −2. (+2/0) lies 0.29 eV above the valence-band top and 0.91 eV below the conduction-band bottom. It takes more than one electron at once (negative U), and there the charge +1 lies 0.19 eV higher. (0/−2) lies 0.73 eV above the valence-band top and 0.47 eV below the conduction-band bottom. It takes more than one electron at once, but there the charge −1 lies 0.09 eV higher, so near that a negative U isn't shown.", "Counting from the valence-band top, the study from r²SCAN's energies, in the same gap, has (+2/0) at 0.18 eV; (0/−2) at 0.57 eV.", "At a charge of +2, its 4 nearest Ga (at first 2.42 Å away) move by up to 0.6 Å outwards and 0.5 Å inwards. At a charge of 0, one Ga atom nearby moves 1.1 Å, and then has 1 Ge at 2.45 Å, 1 Se at 2.56 Å and 1 Ga at 2.62 Å, while one other Ga atom moves 0.9 Å. At a charge of −2, one Ga atom nearby moves 1.9 Å, into the empty site, and then has 3 Ga at 2.44 to 2.59 Å and 1 Ge at 2.71 Å.", "That near the valence-band top, and at so high a charge, (+2/0) may not lie in the gap at all, given the error of the correction for the cell's size.", "At a charge of −2 it has in effect become Ga on Ge's site beside a vacancy of Ga. No barrier to that change was calculated, so a plain vacancy may persist, with other levels. Only the nearest neighbours are listed, so longer bonds may be left out.", "The study in r²SCAN has these doubts, which the hybrid hasn't tested. With the Fermi level at the valence-band top, Se on Ge's site and a distant vacancy of Se together cost 0.9 eV less, so there this vacancy may turn into such a pair.", "The remaining notes are on the crystal's structure and ground state.", "At its size, the gap in r²SCAN is typically 20 to 40% too narrow, by our tests, and can be under half the real one."]}, "run_times": {"this_property": ["Our DFT code, r²SCAN single point (8 atoms, 75 k-points): 15 s on 4 vCPUs (Intel Xeon).", "Our DFT code, HSE06 single point with band energies (8 atoms, 75 k-points, bands at 1 k-point): 26 s on 16 vCPUs (AMD EPYC).", "Our DFT code, r²SCAN single point with band energies (8 atoms, 5×5×5 k-mesh, bands at 4 k-points): 10 s on 4 vCPUs (AMD EPYC).", "Our DFT code, r²SCAN DFPT Γ-point phonons, permittivity and Born charges with their ground state (8 atoms, 147 k-points, further k-points of its own for the field's response): 79 s on 16 vCPUs (AMD EPYC).", "pydefect, finite-size charge corrections, 23 runs: 2 to 3 s each on 4 vCPUs, summing to 56 s.", "Its runs, timed or not, include those on the perfect crystal, and the semilocal search for the defect's structures."]}}